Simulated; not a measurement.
{"formula": "Ti3Ru2Pd", "space_group": "P4/mmm", "property": "electric field gradients and quadrupole couplings", "method": {"name": "r²SCAN", "program": "our DFT code", "known_error": "In our tests on 74 crystals, 83 quadrupole couplings of various elements lay typically 10% from the measured ones, and within 25% four times in five, though small ones can be far off."}, "notes": ["The gradients are for atoms at rest. Vzz is the tensor's principal value of largest size. A coupling is the size of eQVzz/h, for the isotope's tabulated quadrupole moment Q (Stone, IAEA, INDC(NDS)-0833, 2021). A site's number counts its element's sites in the structure's order.", "The gradient at Pd is what is left of large parts that cancel. In our repeats of gradients over 0.3 × 10²¹ V/m² that passed our other checks, our DFT code's and VASP's sizes differed by over a quarter at 3 of 36 sites of Pd and 12 of 55 of Pt."], "caution": "Some of these results are doubtful; see the notes after them.", "values": {"sites": {"Ti1": {"Vzz_1e21_V_per_m2": -0.42, "asymmetry": 0.0, "Vzz_axis": "along c", "isotope": "49Ti", "quadrupole_coupling_size_MHz": 2.51, "highest_NQR_line_MHz": 0.538}, "Ti2": {"Vzz_1e21_V_per_m2": 0.69, "asymmetry": 0.0, "Vzz_axis": "along c", "isotope": "49Ti", "quadrupole_coupling_size_MHz": 4.14, "highest_NQR_line_MHz": 0.888}, "Ru": {"Vzz_1e21_V_per_m2": 1.37, "asymmetry": 0.0, "isotope": "101Ru", "quadrupole_coupling_size_MHz": 15.3, "highest_NQR_line_MHz": 4.58}, "Pd": {"Vzz_1e21_V_per_m2": -1.93, "asymmetry": 0.0, "isotope": "105Pd", "quadrupole_coupling_size_MHz": 30.8, "highest_NQR_line_MHz": 9.25}}}, "structure": {"cell": {"a": 3.08, "c": 9.371}, "sites": [["Ti", "1a", 0, 0, 0], ["Ti", "2g", 0, 0, 0.3232], ["Ru", "2h", 0.5, 0.5, 0.1648], ["Pd", "1d", 0.5, 0.5, 0.5]], "relaxed_in": "r²SCAN", "starting_structure": "a calculated one from the Alexandria database"}, "ground_state": {"method": "r²SCAN", "program": "our DFT code", "energy_above_hull_meV_per_atom": 48, "magnetic_order": "none"}, "notes_on_the_results": {"notes": ["At Ru and Pd, a coarser mesh of k-points may change the gradient by up to a quarter, or by 0.04 × 10²¹ V/m² where it is small."]}, "run_times": {"this_property": ["Our DFT code, r²SCAN single point with electric field gradients (6 atoms, 4,332 k-points): 12 s on 16 vCPUs (AMD EPYC).", "Our DFT code, r²SCAN single point with electric field gradients (6 atoms, 2,250 k-points): 21 s on 4 vCPUs (AMD EPYC).", "Together these used 4.6 vCPU-minutes."]}}